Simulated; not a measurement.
{"material": "Nb(110) on HfSi₂(111) (C49 structure)", "family": "metal films on ceramics with which they would react", "design": {"metal": "Nb(110)", "substrate": "HfSi2(111)"}, "interface": "Nb(110) on HfSi₂(111) (C49 structure)", "metal_structure": "bcc", "model": "A clean film on a clean face, at 0 K. It is strained to a common cell with at least six of its atoms to a layer, and never to a smaller one or a multiple of that, even where the two lattices match, so it usually meets the face at many different sites. The work of adhesion is the work to part them, or twice the metal's surface energy if that is less. The contact angle follows from it by the Young–Dupré equation.", "method": "r²SCAN+rVV10 with PAW at 450 eV, in the DFT code. The learned potential PET-MAD searched for the face's reconstruction and the film's placing, and DFT relaxed the lowest that it found, with the ceramic's lower half held and the film's outer layers rigid. There is no dipole correction. Each material's crystal and surface energy, and an insulator's band edges, were calculated once beforehand, and aren't among this design's timed runs.", "check_against_measurements": {"summary": "This method failed its check. On 45 pairs that would react, changes in the work of adhesion were 1.3 J/m² from those of liquid drops, mostly read at second hand, where 0.45 was allowed and predicting none gives 0.94. Under half of the large changes had the right sign. The drops' works were divided by 0.78, for temperature. A real drop lies on the products of its reaction, while this film lies on the unreacted crystal. The angle was not scored, and the height and any barrier are unchecked.", "properties": {}}, "work_of_adhesion_J_per_m2": 3.86, "work_to_part_J_per_m2": 3.86, "work_to_part_before_sides_relax_J_per_m2": 4.37, "work_to_part_by_PET_MAD_J_per_m2": 3.52, "given_back_as_sides_relax_J_per_m2": {"film": 0.23, "ceramic": 0.29}, "contact_angle_degrees": 56, "metal_surface_energy_J_per_m2": 2.48, "ceramic_surface_energy_mean_of_both_faces_J_per_m2": 1.94, "first_layer_above_highest_ceramic_atom_angstrom": 1.86, "first_layer_to_nearest_ceramic_atom": {"Nb–Si": {"least_angstrom": 2.48, "mean_angstrom": 2.61, "film_atoms": 15, "film_atoms_near_the_least": 14, "near_means_within_angstrom": 0.35}, "Nb–Hf": {"least_angstrom": 2.96, "mean_angstrom": 3.42, "film_atoms": 15, "film_atoms_near_the_least": 7, "near_means_within_angstrom": 0.35}}, "in_the_top_angstrom_of_a_cell_of_the_bare_face": "3 Si and 1 Hf", "area_angstrom2": 114.0, "film_principal_strains": [0.0198, -0.0292], "angle_as_laid_between_film_shortest_in_plane_bond_and_face_shortest_repeat_degrees": 9.8, "k_mesh": [3, 2, 1], "crystals": ["HfSi₂ is indexed in Cmcm, with a = 3.652 Å, b = 14.527 Å, c = 3.636 Å, as DFT relaxed it. It started from the Crystallography Open Database's entry 1538646, which PET-MAD relaxed first."], "structure_relaxed_by_PET_MAD": {"cell_angstrom": [[-6.599, 5.075, 0.0], [-9.27, -10.151, 0.0], [0.0, 0.0, 29.435]], "elements": ["Si", "Si", "Si", "Hf", "Hf", "Hf", "Hf", "Hf", "Hf", "Si", "Si", "Si", "Si", "Si", "Si", "Si", "Si", "Si", "Si", "Si", "Si", "Hf", "Hf", "Hf", "Hf", "Hf", "Hf", "Si", "Si", "Si", "Si", "Si", "Si", "Si", "Si", "Si", "Si", "Si", "Si", "Hf", "Hf", "Hf", "Hf", "Hf", "Hf", "Si", "Si", "Si", "Si", "Si", "Si", "Si", "Si", "Si", "Si", "Si", "Si", "Hf", "Hf", "Hf", "Hf", "Hf", "Hf", "Si", "Si", "Si", "Si", "Si", "Si", "Si", "Si", "Si", "Nb", "Nb", "Nb", "Nb", "Nb", "Nb", "Nb", "Nb", "Nb", "Nb", "Nb", "Nb", "Nb", "Nb", "Nb", "Nb", "Nb", "Nb", "Nb", "Nb", "Nb", "Nb", "Nb", "Nb", "Nb", "Nb", "Nb", "Nb", "Nb", "Nb", "Nb", "Nb", "Nb", "Nb", "Nb", "Nb", "Nb", "Nb", "Nb", "Nb", "Nb", "Nb", "Nb", "Nb", "Nb", "Nb", "Nb", "Nb", "Nb", "Nb", "Nb", "Nb", "Nb", "Nb", "Nb", "Nb", "Nb", "Nb", "Nb", "Nb"], "positions_angstrom": [[-7.646, -0.594, 5.5], [-8.536, -5.669, 5.5], [-6.756, 4.482, 5.5], [-8.872, -3.026, 5.962], [-9.763, -8.102, 5.962], [-7.982, 2.049, 5.962], [-13.559, -4.864, 6.672], [-5.179, 0.211, 6.672], [-6.069, -4.864, 6.672], [-7.152, -7.3, 6.435], [-5.372, 2.851, 6.435], [-6.262, -2.225, 6.435], [-10.558, -1.404, 7.382], [-11.448, -6.479, 7.382], [-3.069, -1.404, 7.382], [-11.028, -3.947, 7.366], [-2.649, 1.128, 7.366], [-10.138, 1.128, 7.366], [-8.587, -8.275, 8.247], [-6.807, 1.876, 8.247], [-7.697, -3.2, 8.247], [-8.045, -0.548, 8.323], [-8.935, -5.623, 8.323], [-0.556, -0.548, 8.323], [-12.621, -2.331, 9.064], [-4.242, 2.744, 9.064], [-5.132, -2.331, 9.064], [-13.731, -4.766, 9.253], [-5.352, 0.31, 9.253], [-6.242, -4.766, 9.253], [-10.563, -4.007, 9.964], [-2.183, 1.068, 9.964], [-9.672, 1.068, 9.964], [-10.125, -1.468, 9.966], [-11.015, -6.544, 9.966], [-2.636, -1.468, 9.966], [-7.738, -5.827, 10.79], [-5.99, 4.365, 10.76], [-6.926, -0.703, 10.757], [-8.073, -3.156, 10.963], [-8.944, -8.212, 10.902], [-7.181, 1.947, 10.869], [-12.599, -5.011, 11.684], [-4.259, 0.083, 11.65], [-5.122, -4.988, 11.708], [-13.023, -2.389, 11.892], [-4.693, 2.714, 11.786], [-5.565, -2.336, 11.746], [-9.656, -1.535, 12.549], [-10.555, -6.65, 12.476], [-2.152, -1.519, 12.387], [-10.094, -4.143, 12.521], [-1.761, 0.994, 12.419], [-9.216, 1.008, 12.465], [-8.108, -8.42, 14.665], [-6.306, 2.143, 14.69], [-6.988, -3.258, 13.809], [-7.984, -5.838, 13.465], [-6.218, 4.486, 13.39], [-7.162, -0.564, 13.399], [-11.66, -2.581, 14.202], [-12.753, -7.635, 14.067], [-4.253, -2.426, 13.942], [-12.922, -5.005, 14.588], [-4.782, 0.096, 14.478], [-5.405, -4.857, 14.613], [-9.615, -4.346, 14.901], [-1.579, 0.806, 14.785], [-8.853, 1.132, 14.901], [-8.896, -1.813, 14.92], [-10.23, -6.855, 14.853], [-1.755, -1.552, 14.738], [-8.616, -0.238, 16.997], [-10.845, 1.54, 16.719], [-12.021, -1.021, 16.856], [-13.11, -3.582, 16.854], [-12.988, 3.291, 16.388], [-14.149, 0.748, 16.554], [-15.178, -1.834, 16.835], [-16.024, -4.728, 16.8], [-16.975, -7.626, 16.998], [-16.52, 2.316, 16.979], [-17.634, -0.251, 16.797], [-18.261, -2.99, 16.869], [-19.17, -5.751, 16.614], [-13.997, -6.469, 16.668], [-21.371, -4.144, 16.844], [-7.131, 0.434, 19.278], [-9.39, 2.156, 19.233], [-10.365, -0.534, 19.269], [-11.396, -3.226, 19.283], [-11.557, 3.81, 19.105], [-12.558, 1.176, 19.11], [-13.584, -1.472, 19.228], [-14.556, -4.218, 19.201], [-15.447, -6.959, 19.237], [-14.709, 2.804, 19.193], [-15.76, 0.184, 19.196], [-16.738, -2.516, 19.214], [-17.69, -5.281, 19.197], [-18.974, -0.858, 19.213], [-19.867, -3.603, 19.221], [-8.78, -0.019, 21.605], [-10.98, 1.672, 21.605], [-11.954, -1.034, 21.605], [-12.928, -3.741, 21.605], [-13.179, 3.364, 21.605], [-14.153, 0.657, 21.605], [-15.128, -2.05, 21.605], [-16.102, -4.756, 21.605], [-17.076, -7.463, 21.605], [-16.353, 2.349, 21.605], [-17.327, -0.358, 21.605], [-18.301, -3.065, 21.605], [-19.275, -5.772, 21.605], [-13.902, -6.448, 21.605], [-21.475, -4.08, 21.605], [-7.193, 0.488, 23.935], [-9.393, 2.18, 23.935], [-10.367, -0.527, 23.935], [-11.341, -3.234, 23.935], [-11.592, 3.872, 23.935], [-12.566, 1.165, 23.935], [-13.541, -1.542, 23.935], [-14.515, -4.249, 23.935], [-15.489, -6.956, 23.935], [-14.766, 2.857, 23.935], [-15.74, 0.15, 23.935], [-16.714, -2.557, 23.935], [-17.688, -5.264, 23.935], [-18.914, -0.865, 23.935], [-19.888, -3.572, 23.935]]}, "structure_relaxed_by_DFT": {"cell_angstrom": [[-6.599, 5.075, 0.0], [-9.27, -10.151, 0.0], [0.0, 0.0, 29.435]], "elements": ["Si", "Si", "Si", "Hf", "Hf", "Hf", "Hf", "Hf", "Hf", "Si", "Si", "Si", "Si", "Si", "Si", "Si", "Si", "Si", "Si", "Si", "Si", "Hf", "Hf", "Hf", "Hf", "Hf", "Hf", "Si", "Si", "Si", "Si", "Si", "Si", "Si", "Si", "Si", "Si", "Si", "Si", "Hf", "Hf", "Hf", "Hf", "Hf", "Hf", "Si", "Si", "Si", "Si", "Si", "Si", "Si", "Si", "Si", "Si", "Si", "Si", "Hf", "Hf", "Hf", "Hf", "Hf", "Hf", "Si", "Si", "Si", "Si", "Si", "Si", "Si", "Si", "Si", "Nb", "Nb", "Nb", "Nb", "Nb", "Nb", "Nb", "Nb", "Nb", "Nb", "Nb", "Nb", "Nb", "Nb", "Nb", "Nb", "Nb", "Nb", "Nb", "Nb", "Nb", "Nb", "Nb", "Nb", "Nb", "Nb", "Nb", "Nb", "Nb", "Nb", "Nb", "Nb", "Nb", "Nb", "Nb", "Nb", "Nb", "Nb", "Nb", "Nb", "Nb", "Nb", "Nb", "Nb", "Nb", "Nb", "Nb", "Nb", "Nb", "Nb", "Nb", "Nb", "Nb", "Nb", "Nb", "Nb", "Nb", "Nb", "Nb", "Nb"], "positions_angstrom": [[-7.646, -0.594, 5.5], [-8.536, -5.669, 5.5], [-6.756, 4.482, 5.5], [-8.872, -3.026, 5.962], [-9.763, -8.102, 5.962], [-7.982, 2.049, 5.962], [-13.559, -4.864, 6.672], [-5.179, 0.211, 6.672], [-6.069, -4.864, 6.672], [-7.152, -7.3, 6.435], [-5.372, 2.851, 6.435], [-6.262, -2.225, 6.435], [-10.558, -1.404, 7.382], [-11.448, -6.479, 7.382], [-3.069, -1.404, 7.382], [-11.028, -3.947, 7.366], [-2.649, 1.128, 7.366], [-10.138, 1.128, 7.366], [-8.587, -8.275, 8.247], [-6.807, 1.876, 8.247], [-7.697, -3.2, 8.247], [-8.045, -0.548, 8.323], [-8.935, -5.623, 8.323], [-0.556, -0.548, 8.323], [-12.621, -2.331, 9.064], [-4.242, 2.744, 9.064], [-5.132, -2.331, 9.064], [-13.731, -4.766, 9.253], [-5.352, 0.31, 9.253], [-6.242, -4.766, 9.253], [-10.563, -4.007, 9.964], [-2.183, 1.068, 9.964], [-9.672, 1.068, 9.964], [-10.125, -1.468, 9.966], [-11.015, -6.544, 9.966], [-2.636, -1.468, 9.966], [-7.734, -5.825, 10.805], [-5.984, 4.371, 10.776], [-6.936, -0.685, 10.786], [-8.064, -3.16, 10.95], [-8.941, -8.219, 10.891], [-7.176, 1.954, 10.867], [-12.599, -4.998, 11.685], [-4.26, 0.104, 11.639], [-5.13, -4.955, 11.703], [-13.026, -2.37, 11.909], [-4.698, 2.732, 11.802], [-5.553, -2.3, 11.761], [-9.664, -1.516, 12.518], [-10.552, -6.638, 12.454], [-2.175, -1.507, 12.367], [-10.086, -4.133, 12.507], [-1.762, 1.004, 12.398], [-9.225, 1.031, 12.458], [-8.121, -8.384, 14.644], [-6.265, 2.105, 14.579], [-6.972, -3.213, 13.694], [-7.955, -5.817, 13.493], [-6.226, 4.501, 13.427], [-7.15, -0.509, 13.476], [-11.634, -2.577, 14.216], [-12.709, -7.584, 14.061], [-4.258, -2.4, 13.974], [-12.942, -4.984, 14.585], [-4.669, 0.163, 14.415], [-5.442, -4.805, 14.593], [-9.61, -4.35, 14.908], [-1.593, 0.806, 14.778], [-8.895, 1.151, 14.895], [-8.947, -1.783, 14.896], [-10.22, -6.836, 14.858], [-1.766, -1.554, 14.724], [-8.602, -0.223, 16.943], [-10.869, 1.54, 16.704], [-12.014, -1.032, 16.803], [-13.09, -3.583, 16.83], [-13.024, 3.23, 16.481], [-14.151, 0.711, 16.588], [-15.173, -1.833, 16.835], [-16.013, -4.729, 16.778], [-16.948, -7.627, 16.93], [-16.513, 2.311, 16.953], [-17.619, -0.271, 16.799], [-18.289, -3.015, 16.849], [-19.177, -5.786, 16.644], [-14.0, -6.474, 16.635], [-21.404, -4.204, 16.762], [-7.126, 0.414, 19.216], [-9.356, 2.161, 19.185], [-10.35, -0.524, 19.218], [-11.399, -3.212, 19.231], [-11.531, 3.818, 19.087], [-12.552, 1.162, 19.102], [-13.563, -1.489, 19.169], [-14.535, -4.223, 19.152], [-15.461, -6.98, 19.165], [-14.719, 2.791, 19.164], [-15.766, 0.166, 19.188], [-16.744, -2.522, 19.178], [-17.67, -5.281, 19.154], [-18.967, -0.865, 19.166], [-19.88, -3.604, 19.162], [-8.771, -0.025, 21.514], [-10.971, 1.667, 21.514], [-11.945, -1.04, 21.514], [-12.919, -3.747, 21.514], [-13.17, 3.359, 21.514], [-14.144, 0.652, 21.514], [-15.118, -2.055, 21.514], [-16.093, -4.762, 21.514], [-17.067, -7.469, 21.514], [-16.344, 2.344, 21.514], [-17.318, -0.363, 21.514], [-18.292, -3.07, 21.514], [-19.266, -5.777, 21.514], [-13.893, -6.454, 21.514], [-21.466, -4.085, 21.514], [-7.184, 0.483, 23.844], [-9.384, 2.174, 23.844], [-10.358, -0.532, 23.844], [-11.332, -3.239, 23.844], [-11.584, 3.866, 23.844], [-12.558, 1.159, 23.844], [-13.532, -1.548, 23.844], [-14.506, -4.254, 23.844], [-15.48, -6.961, 23.844], [-14.757, 2.851, 23.844], [-15.731, 0.144, 23.844], [-16.705, -2.563, 23.844], [-17.679, -5.27, 23.844], [-18.905, -0.871, 23.844], [-19.879, -3.578, 23.844]]}, "notes_on_the_results": {"warnings": ["By PET-MAD's energies of known phases, these two would react, by 0.45 eV an atom. This is their contact before any new phase has grown."]}, "run_times": ["search of a film's placings with PET-MAD (132 atoms): 151 s on 16 vCPUs (AMD EPYC).", "r²SCAN+rVV10 relaxation of a slab, 5 runs (60 to 132 atoms): 44 to 596 s each on 16 vCPUs (AMD EPYC, Intel Xeon)."]}